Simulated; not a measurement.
{"formula": "La2ScIn2", "space_group": "C2/m", "property": "electric field gradients and quadrupole couplings", "method": {"name": "r²SCAN", "program": "dft", "known_error": "These runs use the DFT code's usual PAW data, as the ground state did."}, "notes": ["The gradients are for atoms at rest. Vzz is the tensor's principal value of largest size. A coupling is the size of eQVzz/h, for the isotope's tabulated quadrupole moment Q (Stone, IAEA, INDC(NDS)-0833, 2021). A site's number counts its element's sites in the structure's order.", "Spin–orbit coupling is left out, which can move the gradients at and beside In. In our tests it moved some heavy elements' by next to nothing, and Bi's in Bi₂Se₃ by over half.", "The gradients are those of the magnetic state, whose order, uneven filling of the orbitals or slight distortion can give a site a gradient or an asymmetry that the structure's symmetry forbids. Where it makes a site's atoms differ, the largest is given. An NQR line leaves out the hyperfine field of that order, which would split it.", "The remaining notes are on the crystal's structure and ground state.", "r²SCAN can give a metal moments that are too large, or that the real one lacks, and can choose the wrong order."], "caution": "Some of these results are doubtful; see the notes after them.", "structure": {"cell": {"a": 12.547, "b": 4.818, "c": 11.797, "beta": 118.58}, "sites": [["La", "4i", 0.0105, 0, 0.1784], ["La", "4i", 0.1861, 0, 0.6008], ["Sc", "4i", 0.2809, 0, 0.1305], ["In", "4i", 0.3665, 0, 0.9312], ["In", "4i", 0.4835, 0, 0.6151]], "relaxed_in": "r²SCAN", "starting_structure": "a calculated one from the Alexandria database"}, "values": {"sites": {"La1": {"Vzz_1e21_V_per_m2": 10.4, "asymmetry": 0.46, "isotope": "139La", "quadrupole_coupling_size_MHz": 51.7, "highest_NQR_line_MHz": 10.8}, "La2": {"Vzz_1e21_V_per_m2": -3.42, "asymmetry": 0.44, "isotope": "139La", "quadrupole_coupling_size_MHz": 17.0, "highest_NQR_line_MHz": 3.57}, "Sc": {"Vzz_1e21_V_per_m2": -1.29, "asymmetry": 0.59, "isotope": "45Sc", "quadrupole_coupling_size_MHz": 6.84, "highest_NQR_line_MHz": 1.41}, "In1": {"Vzz_1e21_V_per_m2": 13.5, "asymmetry": 0.24, "Vzz_axis": "towards a neighbouring In", "isotope": "115In", "quadrupole_coupling_size_MHz": 252, "highest_NQR_line_MHz": 41.8}, "In2": {"Vzz_1e21_V_per_m2": 5.77, "asymmetry": 0.61, "Vzz_axis": "at 15° to its shortest bond (to In)", "isotope": "115In", "quadrupole_coupling_size_MHz": 108, "highest_NQR_line_MHz": 17.4}}}, "ground_state": {"method": "r²SCAN", "program": "dft", "energy_above_hull_meV_per_atom": 45, "magnetic_order": "ferromagnetic", "kind_of_order_is_decided_in_this_method": false}, "notes_on_the_results": {"notes": ["By Löwdin's projections in the DFT code, In1's p orbital along the axis of Vzz holds 0.80 electrons, and the two across it 0.97 each on average; In2's p orbital along the axis of Vzz holds 0.78 electrons, and the two across it 0.91 each on average. These counts move charge from anions to cations, so they compare only between sites with like neighbours, and to about 0.03 electron. In our tests an imbalance of under 0.2 electron followed the gradient poorly.", "At La1, La2 and Sc, a coarser mesh of k-points may change the gradient by up to a quarter, or by 0.04 × 10²¹ V/m² where it is small.", "The remaining notes are on the crystal's structure and ground state.", "The magnetic order is undecided, since the lowest states are too close to rank with confidence."]}, "run_times": {"this_property": ["r²SCAN single point with electric field gradients (10 atoms, 1,512 k-points, spin-polarised): 5.4 min on 16 vCPUs (Intel Xeon).", "r²SCAN single point with electric field gradients on a coarser k-mesh as a check (10 atoms, 675 k-points, spin-polarised): 2.6 min on 16 vCPUs (Intel Xeon).", "r²SCAN single point, 2 runs (10 atoms, 300 k-points, spin-polarised): 64 s to 4.9 min each on 16 vCPUs (AMD EPYC).", "Together these used 3.7 vCPU-hours."]}}